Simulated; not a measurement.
{"formula": "Na2Pb3ThSe6", "space_group": "C2/m", "property": "refractive index and optical absorption", "method": {"name": "r²SCAN with spin–orbit coupling, by independent particles, with the shift that would give HSE06's gap without the coupling, and without excitons, local fields or phonons", "program": "dft", "known_error": "In our tests it missed 15 measured gaps of compounds of Tl, Pb or Bi by 0.4 eV on average, mostly too low, and eight refractive indices were 4% too high."}, "notes": ["Each transition is smeared by 0.1 eV, which limits how well an onset is placed.", "The remaining notes are on the crystal's structure and ground state.", "The gap in r²SCAN+rVV10 is typically 20 to 30% too narrow, by our tests.", "With spin–orbit coupling a gap in r²SCAN+rVV10 is usually too narrow, so it needn't be nearer the real one than the gap without."], "caution": "Some of these results are doubtful; see the notes after them.", "values": {"refractive_index_at_long_wavelengths": 2.99, "electronic_permittivity": 8.95, "refractive_index_at_589_nm": 3.53, "refractive_index_at_589_nm_by_polarisation": {"along b": 3.47, "along a": 3.49, "perpendicular to the ab plane": 3.62}, "birefringence_at_long_wavelengths": 0.125, "birefringence_at_589_nm": 0.154, "abbe_number": null, "onset_of_direct_absorption_at_1_per_μm_eV": 1.95, "onset_above_band_gap_eV": 0.18, "onset_of_direct_absorption_at_10_per_μm_eV": 2.51, "direct_absorption_at_589_nm_per_μm": 1.2, "efficiency_of_an_ideal_solar_cell_0.5_μm_thick_by_direct_absorption_percent": 21.0}, "structure": {"cell": {"a": 7.393, "b": 12.782, "c": 7.5, "beta": 108.84}, "sites": [["Na", "4g", 0, 0.1673, 0], ["Pb", "2c", 0, 0, 0.5], ["Pb", "4h", 0, 0.3339, 0.5], ["Th", "2b", 0, 0.5, 0], ["Se", "4i", 0.261, 0, 0.2454], ["Se", "8j", 0.24, 0.3402, 0.2363]], "relaxed_in": "r²SCAN+rVV10", "starting_structure": "a calculated one from the Alexandria database"}, "ground_state": {"method": "r²SCAN+rVV10", "program": "dft", "energy_above_hull_meV_per_atom": 11, "magnetic_order": "none"}, "notes_on_the_results": {"notes": ["Every transition is moved up by 0.15 eV, which without the coupling would make the least direct gap 2.24 eV, as in HSE06. The coupling narrows r²SCAN's least direct gap by 0.47 eV, to 1.62 eV, which the shift makes 1.77 eV. It narrows r²SCAN's band gap by 0.47 eV, and the same change turns the 2.24 eV in HSE06 into 1.77 eV.", "The absorption at 589 nm is rough: near that height above the edge, a sum on this k-mesh without the coupling is up to 50% off the converged absorption. The absorption that is given below without the coupling is the converged one.", "The polarisations' onsets lie close together: their spread, from where one reaches 1 per μm to where all do, is 0.01 eV.", "Up to 9 eV, the mean ε₂, smoothed by 0.1 eV, has a peak of 14 at 4.0 eV.", "Light of 589 nm lies above the direct gap, so the index there is the real part of a complex one, which we haven't tested and which can change fast with the wavelength. The mean index rises by 0.6040 from 656 to 486 nm, for an Abbe number of 4.2, which doesn't count, since the crystal absorbs at or near those wavelengths.", "Sunlight (AM1.5G) offers 20.5 mA/cm² above the band gap of 1.77 eV, of which a film 500 nm thick on a mirror, with no reflection at its front, absorbs 15.6. With only the radiative loss of a perfect absorber with that gap, a film's efficiency would be 21.0%.", "Without the coupling, by the same functional and shift, absorption would reach 1 per μm at 2.71 eV, which is 0.47 eV above its band gap of 2.24 eV; the spread between polarisations would be 0.39 eV; the index at 589 nm would be 3.24; a film's efficiency would be 9.9%."]}, "run_times": {"this_property": ["r²SCAN single point, 2 runs (12 atoms): 7 s (3×3×3 k-mesh) and 20 s (5×5×5 k-mesh) on 4 vCPUs (Intel Xeon).", "r²SCAN single point with band energies (12 atoms, 3×3×3 k-mesh, bands at 76 k-points): 11 s on 16 vCPUs (Intel Xeon).", "r²SCAN single point with band energies (12 atoms, 3×3×3 k-mesh, bands at 17 k-points): 11 s on 4 vCPUs (Intel Xeon).", "HSE06 single point with band energies (12 atoms, 3×3×3 k-mesh, bands at 8 k-points): 28 s on 16 vCPUs (Intel Xeon).", "r²SCAN+SOC single point with band energies (12 atoms, 3×3×3 k-mesh, with a search for the band edges over many further k-points): 9 s on 16 vCPUs (Intel Xeon).", "r²SCAN+SOC single point with independent-particle optics (12 atoms, 100 k-points, 800-point k-mesh for the optics, 312 bands): 16 min on 16 vCPUs (Intel Xeon).", "r²SCAN single point with independent-particle optics (12 atoms, 100 k-points, 800-point k-mesh for the optics, 156 bands): 68 s on 16 vCPUs (Intel Xeon).", "r²SCAN single point with independent-particle optics (12 atoms, 60 k-points, 30-point k-mesh for the optics, 156 bands, k·p interpolation between the k-points): 91 s on 4 vCPUs (Intel Xeon).", "Together these used 4.8 vCPU-hours."]}}